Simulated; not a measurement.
{"formula": "Cu2HgSiTe2Se2", "space_group": "Fmm2", "property": "spin–orbit splittings at the band edges", "method": {"name": "r²SCAN with spin–orbit coupling", "program": "dft", "known_error": "In our tests on 11 semiconductors with no atom heavier than tellurium, r²SCAN's split-off energies were typically 5% under the measured ones (in Carrier and Wei, arXiv:cond-mat/0403409), while its gaps are usually too narrow, and its spin splittings have had only one test against measurement (Sakano et al., arXiv:1205.3005)."}, "notes": ["The bands, and so the gap, were made self-consistent with spin–orbit coupling, with no atom moved.", "The remaining notes are on the crystal's structure and ground state.", "r²SCAN+rVV10 puts Cu's and Ag's filled d levels too high, so such a compound's gap is typically 0.6 to 1.1 eV too narrow, and can close.", "With spin–orbit coupling a gap in r²SCAN+rVV10 is usually too narrow, so it needn't be nearer the real one than the gap without."], "structure": {"cell": {"a": 8.385, "b": 8.45, "c": 11.228}, "sites": [["Cu", "8b", 0.25, 0.25, 0], ["Hg", "4a", 0, 0, 0.2388], ["Si", "4a", 0, 0, 0.7257], ["Te", "8c", 0, 0.2257, 0.873], ["Se", "8d", 0.2225, 0, 0.6039]], "relaxed_in": "r²SCAN+rVV10", "starting_structure": "a calculated one from the Open Quantum Materials Database"}, "values": {"r²SCAN_gap_without_the_coupling_eV": 0.14, "r²SCAN_gap_with_the_coupling_eV": 0.0}, "ground_state": {"method": "r²SCAN+rVV10", "program": "dft", "energy_above_hull_meV_per_atom": 37, "magnetic_order": "none"}, "notes_on_the_results": {"notes": ["With the coupling any gap is under 0.05 eV in this functional, so there are no band edges to tell of.", "HSE06 with the coupling keeps a gap, of 0.59 eV."]}, "run_times": {"this_property": ["r²SCAN single point, 2 runs (8 atoms): 8 s (4×4×4 k-mesh) and 19 s (200 k-points) on 4 vCPUs (AMD EPYC).", "r²SCAN single point with band energies, 2 runs (8 atoms, 128 k-points): 14 s (bands at 8 k-points) and 29 s (bands at 110 k-points) on 4 vCPUs (AMD EPYC).", "r²SCAN+SOC single point with band energies (8 atoms, 75 k-points, with a search for the band edges over many further k-points): 31 s on 16 vCPUs (AMD EPYC).", "Together these used 13 vCPU-minutes."]}}